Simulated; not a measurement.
{"formula": "C21H15ClO2S", "space_group": "P-1", "property": "Bader charges", "method": {"name": "r²SCAN+rVV10, with Bader's analysis of the density", "program": "our DFT code", "known_error": "In our tests on over 100 crystals, our DFT code's and VASP's mean charges of an element differed by 0.01 e in the median, and by about 0.3 e at most, in perchlorates, where our DFT code's match a calculation with all the electrons."}, "notes": ["Sites are numbered by element in the order of the structure's list, and are given only where an element's atoms differ by 0.05 e or more.", "A Bader charge is not an oxidation state: in a salt it's usually smaller, and in an alloy it also counts how the atoms share the space.", "Our own script averages the atoms' charges, and gives any maximum of the density on a bond between two like atoms of a non-metal or metalloid to those atoms.", "The remaining notes are on the crystal's structure and ground state.", "In a crystal of molecules, the gap in r²SCAN+rVV10 was typically 35 to 45% narrower than by G₀W₀ in our tests."], "structure": {"cell": {"a": 8.199, "b": 10.052, "c": 10.913, "alpha": 67.86, "beta": 75.38, "gamma": 79.21}, "sites": [["C", "2i", -0.0015, 0.4117, 0.3967], ["C", "2i", 0.0604, 0.5571, 0.1184], ["C", "2i", 0.0769, 0.1333, 0.1979], ["C", "2i", 0.0943, 0.0396, 0.1278], ["C", "2i", 0.1013, 0.4816, 0.8146], ["C", "2i", 0.1296, 0.5552, 0.6761], ["C", "2i", 0.1312, 0.0869, 0.3189], ["C", "2i", 0.1595, 0.4509, 0.3285], ["C", "2i", 0.1665, 0.8984, 0.1804], ["C", "2i", 0.1902, 0.5229, 0.1896], ["C", "2i", 0.2045, 0.945, 0.3727], ["C", "2i", 0.2217, 0.8507, 0.3017], ["C", "2i", 0.2641, 0.9041, 0.4975], ["C", "2i", 0.3013, 0.2032, 0.6825], ["C", "2i", 0.3196, 0.7766, 0.5894], ["C", "2i", 0.3256, 0.9617, 0.6556], ["C", "2i", 0.3478, 0.0437, 0.7266], ["C", "2i", 0.3618, 0.8117, 0.6931], ["C", "2i", 0.4149, 0.966, 0.8417], ["C", "2i", 0.4278, 0.7351, 0.8098], ["C", "2i", 0.4544, 0.8163, 0.8797], ["H", "2i", 0.0272, 0.6434, 0.4948], ["H", "2i", 0.0223, 0.244, 0.1584], ["H", "2i", 0.0538, 0.077, 0.0319], ["H", "2i", 0.0857, 0.6145, 0.0104], ["H", "2i", 0.1186, 0.1611, 0.3719], ["H", "2i", 0.1826, 0.8247, 0.1259], ["H", "2i", 0.1644, 0.2282, 0.7124], ["H", "2i", 0.2051, 0.4542, 0.8676], ["H", "2i", 0.262, 0.4279, 0.382], ["H", "2i", 0.2826, 0.7415, 0.338], ["H", "2i", 0.3154, 0.5547, 0.1376], ["H", "2i", 0.3344, 0.2524, 0.5727], ["H", "2i", 0.3654, 0.2537, 0.7273], ["H", "2i", 0.4393, 0.0229, 0.901], ["H", "2i", 0.4598, 0.6196, 0.8416], ["O", "2i", 0.266, 0.0169, 0.5388], ["O", "2i", 0.4583, 0.511, 0.6769], ["S", "2i", 0.3395, 0.5994, 0.5855], ["Cl", "2i", 0.4551, 0.2718, 0.9781]], "relaxed_in": "r²SCAN+rVV10", "starting_structure": "a measured one from the Crystallography Open Database"}, "values": {"mean_charges_e": {"C": 0.02, "H": 0.07, "O": -1.24, "S": 1.42, "Cl": -0.26}, "charges_of_unlike_sites_e": {"C1": -0.04, "C2": -0.04, "C3": -0.02, "C4": -0.04, "C5": -0.03, "C6": -0.22, "C7": -0.02, "C8": -0.03, "C9": -0.03, "C10": -0.04, "C11": 0.01, "C12": -0.04, "C13": 0.46, "C14": -0.02, "C15": -0.17, "C16": 0.45, "C17": 0.06, "C18": 0.01, "C19": 0.01, "C20": 0.04, "C21": 0.03, "H1": 0.07, "H2": 0.05, "H3": 0.05, "H4": 0.05, "H5": 0.08, "H6": 0.06, "H7": 0.04, "H8": 0.09, "H9": 0.09, "H10": 0.07, "H11": 0.08, "H12": 0.03, "H13": 0.06, "H14": 0.08, "H15": 0.11, "O1": -1.15, "O2": -1.33}, "mean_basin_volumes_Å3": {"C": 10.8, "H": 6.5, "O": 15.7, "S": 15.1, "Cl": 29.4}}, "ground_state": {"method": "r²SCAN+rVV10", "program": "our DFT code", "energy_above_hull_meV_per_atom": 226, "magnetic_order": "none"}, "run_times": {"this_property": ["Our DFT code, r²SCAN+rVV10 single point with Bader charges (80 atoms, 60 k-points): 51 s on 16 vCPUs (AMD EPYC)."]}}